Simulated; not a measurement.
{"formula": "Mg14CuSb", "space_group": "P-6m2", "property": "Mössbauer parameters", "of": {"nucleus": "121Sb"}, "method": {"name": "r²SCAN", "program": "dft", "known_error": "In our tests its isomer shifts missed 16 measured ones by 0.5 mm/s on average, and its quadrupole couplings missed 83 measured ones of various elements, three of them Sb's, by 10% in the median."}, "notes": ["The parameters are for atoms at rest. Velocities are for the γ ray of 37.13 keV. The coupling is eQVzz, for the ground level's tabulated quadrupole moment Q of −543 mb (Stone, IAEA, INDC(NDS)-0833, 2021).", "The isomer shift is against InSb, from the density at the nucleus by a straight line that is fitted to the measured shifts of 16 sites. In our tests that line put InSb itself at +0.47 mm/s, and not at zero. How well it ranks similar crystals hasn't been tested.", "Spin–orbit coupling is left out, which can move the gradients at and beside Sb. In our tests it moved some heavy elements' by next to nothing, and Bi's in Bi₂Se₃ by over half."], "caution": "Some of these results are doubtful; see the notes after them.", "values": {"sites": {"Sb": {"isomer_shift_mm_per_s": -1.08, "quadrupole_coupling_mm_per_s": -3.7, "Vzz_1e21_V_per_m2": 8.45, "asymmetry": 0, "Vzz_axis": "along c"}}}, "structure": {"cell": {"a": 6.266, "c": 10.147}, "sites": [["Mg", "2g", 0, 0, 0.2515], ["Mg", "3j", 0.8352, 0.1648, 0], ["Mg", "3k", 0.8329, 0.1671, 0.5], ["Mg", "6n", 0.4979, 0.5021, 0.2391], ["Cu", "1c", "1/3", "2/3", 0], ["Sb", "1d", "1/3", "2/3", 0.5]], "relaxed_in": "r²SCAN", "starting_structure": "a calculated one from the Alexandria database"}, "ground_state": {"method": "r²SCAN", "program": "dft", "energy_above_hull_meV_per_atom": 91, "magnetic_order": "none"}, "notes_on_the_results": {"notes": ["At Sb, a coarser mesh of k-points changes the quadrupole coupling by 0.20 mm/s.", "By Löwdin's projections, Sb's valence shell holds 1.92 s and 4.72 p electrons, of which the p orbital along the axis of Vzz holds 1.54 electrons, and the two across it 1.59 each on average. These counts move charge from anions to cations, so they compare only between sites with like neighbours, and to about 0.03 electron. In our tests an imbalance of under 0.2 electron followed the gradient poorly. In a few test crystals an s electron was worth about −19 mm/s of shift, and a p electron +1.", "The remaining notes are on the crystal's structure and ground state.", "Learned potentials relaxed some other structures of this formula and put them higher, and DFT didn't calculate them, so one may still be lower."]}, "run_times": {"this_property": ["r²SCAN single point with electric field gradients (16 atoms, 700 k-points): 32 s on 16 vCPUs (Intel Xeon).", "r²SCAN single point with electric field gradients (16 atoms, 320 k-points): 42 s on 4 vCPUs (Intel Xeon).", "r²SCAN single point (16 atoms, 847 k-points): 63 s on 16 vCPUs (Intel Xeon).", "Together these used 28 vCPU-minutes."]}}